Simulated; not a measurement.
{"formula": "K3Cd2SbO6", "space_group": "C2/m", "property": "point defect", "of": {"defect": "Cd vacancy"}, "method": {"name": "r²SCAN supercell at one k-point, searched from several starting structures in PBEsol, corrected for its size, and set against HSE06's band edges", "program": "VASP 6.6.1, with our DFT code for the band edges and the permittivity, and pydefect 0.10.1 for the correction", "known_error": "This sort of defect wasn't checked systematically, but donors' levels deeper than 0.1 eV were 0.4 eV from measured ones on average, and anion vacancies' 0.6 eV, and localised holes were up to 0.8 eV too deep; formation energies were 0.5 eV off for Schottky and Frenkel pairs, nearly all in halides, and a like calculation of neutral oxygen vacancies was 0.8 eV off."}, "notes": ["Charges from +2 to −2 were calculated, in a supercell of 60 atoms whose images lie 9.8 Å apart. There, at one mean-value k-point, away from Γ, VASP relaxed 36 defect structures with PBEsol, and then, with r²SCAN, the best at each charge that the defect held. A relaxation stops, often at its first step in the second functional, once it is predicted to gain under 4 meV more in the first or 8 meV in the second, and that gain is counted. One that runs out of steps may have up to 50 meV left. The size correction (after Kumagai and Oba) uses a static permittivity of 7.8 to 11.8 by axis.", "At a charge of 0 or above, the vacancy's holes can bond the anions around it in many ways. So further starting structures brought those anions together, or moved one towards the empty site. The most promising new structures, if any, were also relaxed in r²SCAN, and count where it finds them clearly lower. A still lower one isn't ruled out.", "The remaining notes are on the crystal's structure and ground state.", "The gap of an oxide of Zn, Cd, In or tetravalent Sn in r²SCAN is often half the real one."], "caution": "Some of these results are doubtful; see the notes after them.", "values": {"host_band_gap_eV": 3.33, "stable_charges": null, "transition_levels": [{"charges": "0/-1", "above_valence_band_eV": null, "below_conduction_band_eV": null}, {"charges": "-1/-2", "above_valence_band_eV": 1.52, "below_conduction_band_eV": 1.81, "kind": "hole localised at the defect"}], "formation_energy_with_fermi_level_at_valence_band_top_eV": {"+1": 3.33, "0": null, "-1": 4.63, "-2": 6.15}, "formation_energy_with_fermi_level_in_mid_gap_eV": 2.82, "growth_for_these_energies": {"favours_the_defect": "most", "chemical_potentials_from_elements_at_0_K_eV": {"Cd": -1.63}, "in_equilibrium_with": ["O₂ gas at 1000 K and 1 bar", "solid K₃SbO₄ (structure by analogy)"]}, "opposite_growth": {"chemical_potentials_from_elements_at_0_K_eV": {"Cd": 0.0}, "in_equilibrium_with": ["elemental Cd"], "adds_to_formation_energy_eV": 1.63}, "unpaired_electrons": {"-1": 1, "-2": 0}, "capture_of_a_carrier": {"charge_before": -1, "captures": "electron", "zero_phonon_line_eV": 1.81, "relaxation_energy_eV": 0.96, "mean_phonon_energy_meV": 47, "huang_rhys_factor": 20.4, "classical_barrier_to_nonradiative_capture_eV": 0.19, "emission_peak_if_radiative_eV": 0.84, "emission_width_at_300_K_eV": 0.59}}, "structure": {"cell": {"a": 5.797, "b": 10.029, "c": 6.353, "beta": 107.64}, "sites": [["K", "2a", 0, 0, 0], ["K", "4g", 0, 0.324, 0], ["Cd", "4h", 0, 0.1659, 0.5], ["Sb", "2d", 0, 0.5, 0.5], ["O", "4i", 0.2735, 0, 0.6895], ["O", "8j", 0.2084, 0.3542, 0.6859]], "relaxed_in": "r²SCAN", "starting_structure": "a calculated one from the Alexandria database"}, "ground_state": {"method": "r²SCAN", "program": "our DFT code", "energy_above_hull_meV_per_atom": 0, "magnetic_order": "none"}, "notes_on_the_results": {"notes": ["Aligned by the mean electrostatic potential, HSE06's valence-band top lies 0.76 eV below r²SCAN's, and its conduction-band bottom 0.24 eV above r²SCAN's, whose gap is 2.32 eV with the supercell's settings. These values leave out spin–orbit coupling, which hardly changes the ground state's gap. Unless it is said below, a deep level stays put while those edges move, so its depth changes by that edge's shift.", "The level (0/−1) isn't given: a further hole may well be held like the one before it, but this method can't show how deeply. At the level (−1/−2) the hole is localised on a single O (one with 1 Cd, 3 K and 1 Sb neighbours). Its energy is taken from the orbital that it empties, in the distorted cell with that orbital filled, since r²SCAN would spread it out, and moves with the valence-band top from r²SCAN to HSE06.", "At a charge of −2, its 6 nearest O (at first 2.35 Å away) move about 0.15 Å outwards. At a charge of +1, with one unpaired electron and 86% of the atoms' spin on two O, one O atom nearby moves 2.1 Å, into the empty site, and then has 1 O at 1.35 Å. At a charge of −1 the defect has the localised hole. 68% of its orbital is on one O, with 13% on another O nearby. The first O's bond to Sb, of 1.98 Å, lengthens by 0.07 Å, its bond to Cd, of 2.27 Å, lengthens by 0.10 Å, and its 3 bonds to K, of 2.53 to 2.77 Å, lengthen by between 0.03 and 0.15 Å.", "At a charge of 0 it or the atoms near it can rearrange, but the best such structure that was found misses being stable by 0.71 eV where it comes nearest: its 6 nearest O (at first 2.35 Å away) move by up to 0.2 Å outwards and 0.4 Å inwards, and two O have formed a bond of 1.54 Å.", "At a charge of −1 the defect can capture an electron from the conduction-band bottom, which frees 1.81 eV. The atoms then move, by 2.4 amu^½ Å in mass-weighted distance, and give 0.96 eV to phonons, so the emission peaks at 0.84 eV. Of that relaxation, 0.38 eV is the correction for the cell's size, mostly for the ions' polarisation beyond it. The motion and its forces are only those within the cell. By the forces that set off that motion, the phonons' mean energy is 47 meV, and so the Huang–Rhys factor is 20. That makes the band 0.50 eV wide at half its height in the cold, and 0.59 eV at 300 K. The two states' parabolas cross 0.19 eV up, which is the classical barrier to capture without light. Any error in HSE06's gap passes into these energies. Stiff modes rule the phonons' mean energy, so the Huang–Rhys factor is a lower bound. In our tests in GaN, this method's emission peaks were 0.15 to 0.9 eV too low.", "These further numbers aren't settled. A state at a charge of +2 isn't counted, since this method can't put a further, loosely held hole on the same footing as the trapped first one. If it is counted, then by r²SCAN's own states, at +2, +1, 0, −1 and −2, without the trapped one, (+2/+1) lies 0.06 eV above the valence-band top, the metastable (0/−1) lies 0.87 eV above the valence-band top and (+1/−2) lies 0.94 eV above the valence-band top. A carrier in a wide orbital is counted from its band edge there, and moves with it from r²SCAN to HSE06. The energy of so spread a hole depends on the cell. At its one k-point, the perfect crystal's highest filled level lies 0.06 eV below the valence-band top.", "With the Fermi level at the valence-band top, Sb on Cd's site and a distant vacancy of Sb together cost 0.7 eV less, so there this vacancy may turn into such a pair. With the Fermi level at the conduction-band bottom, K on Cd's site and a distant vacancy of K together cost 0.8 eV less, so there this vacancy may turn into such a pair. By this method a hole also traps itself in the perfect crystal, by 0.38 eV, so no more than the rest of its depth binds it to the defect. Whether a charge more positive than 0 is stable isn't known, since that turns on an energy that this method can't give.", "These numbers aren't settled, and are only for information. The charges that came out stable are +1, −1 and −2. With the Fermi level at the valence-band top, the formation energy came out at 4.39 eV or less at a charge of 0. A bound isn't a run's energy, but that of the next charge with a weakly bound carrier added. Counted from the valence-band top, the runs put the level (+1/−1) at 0.65 eV.", "O₂ is taken as no richer than at 1000 K and 1 bar, and all else is at 0 K. With the Fermi level less than 0.25 eV below the conduction-band bottom its energy is below zero, so it would form until it had pushed the Fermi level back.", "Only the nearest neighbours are listed, so longer bonds may be left out. HSE06 often makes so wide a gap too narrow, by a few tenths of an eV or, in the widest, by over 2 eV, so levels may lie further from one edge or both than is given, and one just inside the true gap may be missed. The edges' error also passes into the formation energies of charged states, and of those with a shallow or localised carrier."]}, "run_times": {"this_property": ["Our DFT code, r²SCAN single point (12 atoms, 60 k-points): 20 s on 4 vCPUs (Intel Xeon Platinum 8259CL).", "Our DFT code, HSE06 single point with band energies (12 atoms, 63 k-points, bands at 4 k-points): 2.4 min on 16 vCPUs (Intel Xeon).", "Our DFT code, r²SCAN single point with band energies (12 atoms, 5×5×5 k-mesh, bands at 4 k-points): 20 s on 4 vCPUs (Intel Xeon).", "Our DFT code, r²SCAN DFPT Γ-point phonons, permittivity and Born charges with their ground state (12 atoms, 100 k-points, further k-points of its own for the field's response): 39 s on 16 vCPUs (Intel Xeon).", "pydefect, finite-size charge corrections, 39 runs: 2 to 4 s each on 4 vCPUs (AMD EPYC), summing to 1.7 min.", "Its runs, timed or not, include those on the perfect crystal, and any on an element, but not those behind its hull of competing phases."]}}